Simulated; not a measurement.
{"case": "Se in place of Si at the interface of NiSi₂(001) on Si(001)", "method": "The results below are calculated by density functional theory, and not measured. Each follows the name of its functional. The learned potential PET-MAD relaxed 227 starting structures. From its lowest and displacements of the best, r²SCAN in our DFT code (PAW, 500 eV, Gaussian smearing of 0.1 eV) relaxed 19 to 0.02 eV/Å on a shifted 3×3 k-mesh, and gave the listed sites' values on 6×6. The slab has a dipole correction. Its two ends are held, at the distance that PET-MAD's relaxation or else the clean cell gave, unless r²SCAN's stress across it was over 0.3 GPa and so reset that. HSE06, also in our DFT code, ran on the whole cell at r²SCAN's structures. Its value is its difference from r²SCAN on 4×4, added to r²SCAN's. Taking that on 3×3 instead moves the energies and shifts that are given by up to 0.06 eV. For 5 of HSE06's sites our DFT code warned that a state with a gap or unpaired electrons might lie lower, which wasn't pursued. Band edges are the bulk crystal's in the same functional, placed in the cell by the potential at its atoms. For the lower density, only each region's lowest site, and any undistorted rival of a distorted one, were relaxed again by r²SCAN in a wider cell, with spin where they had it and values on 3×3. The meshes leave a change of under about 0.03 eV between the densities unresolved. A site has spin only where a moment is given. Nothing has spin–orbit coupling.", "check_against_measurements": "This method failed its check against measurements: r²SCAN missed 14 segregation and partition energies at silicides and germanides by 0.46 eV (root mean square), against 0.28 eV for guessing zero, though nearly all of those rest on one study each and about half weren't at equilibrium. Its shifts at the lowest site missed 22 measured changes in the effective barrier, mostly at unknown densities of dopant, by 0.26 eV, against 0.29 eV for guessing no change, and had the right sign for only 11 of the 15 that were 0.1 eV or more. No measurement tested the segregation energy from the semiconductor's interior, which site is lowest, the barriers themselves, or any value in HSE06 or at the lower density.", "numerical_checks": "In 24 cases at contacts, r²SCAN single points in VASP came within 0.08 eV of our DFT code's for one segregation energy each and any shift, and a finer k-mesh moved those by up to 0.04 eV. A longer search found no lower site for that energy but for a form of Se in Si that only a dense sheet can take. A slab thinner by a fifth moved four dopants' energies at one contact by up to 0.07 eV from the semiconductor's interior and 0.13 eV from the metal's.", "limits": "This is one ordered interface at 0 K, with one dopant atom in each cell. It has no steps, dislocations, vacancies, clusters or second phases, which can dominate a real sample, and nothing tests whether so much of the dopant would dissolve.", "interface": "Calculated figures here are r²SCAN's, unless another method is named. NiSi₂ (fluorite type, space group Fm-3m, with a = 5.39 Å before straining) is laid with its (001) face on Si(001), and its [1 0 0] direction along the semiconductor's [1 0 0]. The semiconductor has r²SCAN's own lattice, and the contact is strained to fit it, by +1.1% both along that direction and across it. The Si ends in a plane of 4 Si, with 2 bonds between those atoms. The next plane has 4 Ni, and the one over it 8 Si. The bonds from the semiconductor to the contact, up to 1.2 times the sum of the covalent radii, are 12 Si–Ni of 2.35 to 2.36 Å and 4 Si–Si of 2.52 Å. Each Ni atom at the interface has seven Si neighbours. The slab has 30 Å of the semiconductor under 16 Å of the contact. The contact's far face is held on the strained crystal's sites, and is bare. Hydrogen closes every bond of the semiconductor's far face. The learned potential PET-MAD searched over where each crystal ends and how the two lie, with single atoms of Ni and Si added or removed, and r²SCAN relaxed 7 of its lowest structures. The lowest of those was taken. Short anneals with that potential then found no lower arrangement of the same atoms. The search may have missed a lower structure, and kept only abrupt ones, so any mixing or further reaction of the two crystals is left out. The structure wasn't compared with a measured one.", "definitions": "The segregation energy is that of the cell with Se on the lowest site found at the interface, less that with it on the lowest found in one side's interior, both in place of Si. It is negative where the dopant prefers the interface, which reaches from about 3.8 Å under the boundary to 3.8 Å over it. The boundary is the height at which Si, below, meets NiSi₂. The energies in sites count from that lowest site at the interface. Every cell is neutral and has one dopant, so in an interior too the dopants form a sheet. Its carriers can pass to the other side, 1 to 2 nm away, so that reference isn't a bulk crystal's at a set Fermi level. The shift is the doped cell's barrier for electrons less the clean cell's, from the electrostatic potential at the deep atoms of each side, so that it includes any band bending in the first 1 to 2 nm. The barrier for holes changes by as much the other way. A barrier lies between the Fermi level and a band edge of bulk Si, and is negative where the Fermi level is in that band. Se was also tried in place of Ni or as an interstitial, with DFT only where the potential put that near the lowest. Sites that replace different atoms are compared at the chemical potentials that the crystals Si and NiSi₂ set.", "warnings": ["Some of these results are doubtful; see the notes after them."], "dopant_density_in_1e14_per_cm2": 1.69, "segregation_energy_eV": {"from the interior of Si": {"r2SCAN": -0.4, "HSE06": -0.67}, "from the interior of NiSi₂": {"r2SCAN": -0.72, "HSE06": -0.77}}, "electron_barrier_shift_eV": {"r2SCAN": -0.03, "HSE06": -0.03}, "lowest_site_at_the_interface": {"relaxed_in": "r2SCAN", "place": "the second atomic layer of NiSi₂", "sort": "in place of Si", "height_over_the_boundary_A": 1.6, "neighbours": "4 Ni at 2.31 to 2.52 Å", "replaces_atom": 110}, "partition_energy_eV": {"inside NiSi₂ less inside Si": {"r2SCAN": 0.32, "HSE06": 0.1}}, "barriers_eV": {"r2SCAN": {"clean": {"for electrons": 0.22, "for holes": 0.56}, "doped": {"for electrons": 0.19, "for holes": 0.59}}, "HSE06": {"clean": {"for electrons": 0.33, "for holes": 0.82}, "doped": {"for electrons": 0.3, "for holes": 0.85}}}, "at_a_lower_density_in_r2SCAN": {"dopant_density_in_1e14_per_cm2": 0.84, "segregation_energy_eV": {"from the interior of Si": -0.61, "from the interior of NiSi₂": -0.73}, "electron_barrier_shift_eV": -0.01, "neighbours_at_the_interface": "4 Ni at 2.33 to 2.54 Å"}, "sites": [{"relaxed_in": "r2SCAN", "place": "the interior of Si", "sort": "in place of Si", "height_over_the_boundary_A": -16.7, "neighbours": "4 Si at 2.56 Å", "replaces_atom": 43, "counts_as_the_interface": false, "energy_eV": {"r2SCAN": 0.4, "HSE06": 0.67}, "raises_the_upper_ends_levels_against_the_lowers_by_eV": {"r2SCAN": 0.3}}, {"relaxed_in": "r2SCAN", "place": "the seventh atomic layer of Si", "sort": "in place of Si", "height_over_the_boundary_A": -8.6, "neighbours": "4 Si at 2.52 to 2.59 Å", "replaces_atom": 49, "counts_as_the_interface": false, "energy_eV": {"r2SCAN": 0.39}, "raises_the_upper_ends_levels_against_the_lowers_by_eV": {"r2SCAN": 0.24}}, {"relaxed_in": "r2SCAN", "place": "the third atomic layer of Si", "sort": "in place of Si", "height_over_the_boundary_A": -3.3, "neighbours": "4 Si at 2.43 to 2.69 Å", "replaces_atom": 86, "counts_as_the_interface": true, "energy_eV": {"r2SCAN": 0.11, "HSE06": 0.35}, "electron_barrier_shift_eV": {"r2SCAN": -0.25, "HSE06": -0.36}}, {"relaxed_in": "r2SCAN", "place": "the interface", "sort": "in place of Si", "height_over_the_boundary_A": -0.8, "neighbours": "3 Si at 2.51 Å and 2 Ni at 2.53 Å", "replaces_atom": 88, "moved_off_that_site_A": 1.7, "largest_move_of_another_atom_A": 1.1, "counts_as_the_interface": true, "energy_eV": {"r2SCAN": 0.11, "HSE06": 0.27}, "electron_barrier_shift_eV": {"r2SCAN": -0.1, "HSE06": -0.11}}, {"relaxed_in": "r2SCAN", "place": "the first atomic layer of Si", "sort": "in place of Si", "height_over_the_boundary_A": -0.8, "neighbours": "3 Si at 2.49 to 2.54 Å and 2 Ni at 2.50 Å", "replaces_atom": 88, "counts_as_the_interface": true, "energy_eV": {"r2SCAN": 0.24}, "electron_barrier_shift_eV": {"r2SCAN": -0.15}}, {"relaxed_in": "r2SCAN", "place": "the second atomic layer of NiSi₂", "sort": "in place of Si", "height_over_the_boundary_A": 1.6, "neighbours": "4 Ni at 2.31 to 2.52 Å", "replaces_atom": 110, "counts_as_the_interface": true, "energy_eV": {"r2SCAN": 0.0, "HSE06": 0.0}, "electron_barrier_shift_eV": {"r2SCAN": -0.03, "HSE06": -0.03}}, {"relaxed_in": "r2SCAN", "place": "the interior of NiSi₂", "sort": "in place of Si", "height_over_the_boundary_A": 9.8, "neighbours": "4 Ni at 2.39 to 2.43 Å", "replaces_atom": 132, "counts_as_the_interface": false, "energy_eV": {"r2SCAN": 0.72, "HSE06": 0.77}}], "change_in_an_electrons_potential_energy": {"about": "In r²SCAN, with the dopant on that lowest site: the median over the other atoms in slices of 4 Å, against the deep atoms of Si.", "height_over_the_boundary_A": [-30, -26, -22, -18, -14, -10, -6, -2, 2, 6, 10, 14, 16], "eV": [0.0, 0.0, 0.0, 0.0, 0.0, 0.0, 0.0, -0.01, 0.0, 0.03, 0.04, 0.03, 0.02]}, "structures": {"about": "Cartesian positions in Å, both relaxed in r²SCAN. The doped one has the lowest site at the interface, and began from PET-MAD's relaxed structure. Atoms count from 1.", "cell": [[7.6993, 0.0, 0.0], [0.0, 7.6993, 0.0], [0.0, 0.0, 61.0305]], "boundary_z": 38.14, "held_atoms": [1, 2, 9, 10, 17, 18, 25, 26, 33, 34, 35, 36, 37, 38, 39, 40, 138, 139, 140, 150, 151, 152, 162, 163, 164, 174, 175, 176], "clean": ["Si 1.605 5.766 7.875", "Si 1.954 7.692 9.158", "Si 3.874 3.843 10.519", "Si 3.837 5.768 11.878", "Si 5.762 1.918 13.238", "Si 5.764 3.843 14.598", "Si 7.689 7.693 15.960", "Si 7.689 1.918 17.321", "Si 1.605 1.918 7.873", "Si 1.954 3.842 9.160", "Si 3.874 7.692 10.517", "Si 3.837 1.917 11.878", "Si 5.762 5.768 13.238", "Si 5.764 7.693 14.599", "Si 7.689 3.843 15.959", "Si 7.689 5.768 17.320", "Si 5.455 5.767 7.873", "Si 5.803 7.692 9.158", "Si 0.024 3.843 10.519", "Si 7.687 5.768 11.878", "Si 1.912 1.918 13.238", "Si 1.915 3.843 14.598", "Si 3.840 7.693 15.960", "Si 3.839 1.918 17.321", "Si 5.455 1.919 7.874", "Si 5.803 3.843 9.160", "Si 0.025 7.692 10.517", "Si 7.687 1.918 11.877", "Si 1.912 5.768 13.238", "Si 1.915 7.693 14.599", "Si 3.840 3.843 15.959", "Si 3.839 5.768 17.320", "H 0.132 5.765 7.675", "H 2.170 5.764 6.501", "H 2.172 1.920 6.500", "H 0.132 1.916 7.671", "H 3.982 5.768 7.669", "H 6.023 5.765 6.500", "H 3.982 1.919 7.673", "H 6.021 1.920 6.501", "Si 1.915 5.768 18.681", "Si 1.914 7.693 20.042", "Si 3.839 3.845 21.403", "Si 3.839 5.769 22.766", "Si 5.764 1.919 24.123", "Si 5.764 3.841 25.486", "Si 7.689 -0.001 26.847", "Si 7.689 1.920 28.216", "Si 1.914 5.770 29.558", "Si 1.915 7.683 30.930", "Si 3.839 3.857 32.290", "Si 1.915 1.919 18.682", "Si 1.914 3.844 20.042", "Si 3.839 7.692 21.403", "Si 3.839 1.919 22.762", "Si 5.764 5.769 24.128", "Si 5.764 7.696 25.486", "Si 7.689 3.841 26.847", "Si 7.689 5.769 28.200", "Si 1.914 1.920 29.580", "Si 1.915 3.857 30.930", "Si 3.839 7.684 32.290", "Si 5.764 5.768 18.681", "Si 5.764 7.692 20.042", "Si 7.689 3.845 21.403", "Si 7.689 5.769 22.766", "Si 1.914 1.919 24.123", "Si 1.914 3.841 25.486", "Si 3.839 -0.001 26.847", "Si 3.839 1.920 28.216", "Si 5.764 5.770 29.558", "Si 5.764 7.683 30.930", "Si 7.689 3.857 32.290", "Si 5.764 1.919 18.682", "Si 5.764 3.844 20.042", "Si 7.689 7.692 21.403", "Si 7.689 1.919 22.762", "Si 1.914 5.769 24.128", "Si 1.914 7.696 25.486", "Si 3.839 3.841 26.847", "Si 3.839 5.769 28.200", "Si 5.764 1.920 29.580", "Si 5.764 3.857 30.930", "Si 7.689 7.684 32.290", "Si 3.840 5.770 33.678", "Si 5.764 1.921 34.971", "Si 5.764 3.827 36.367", "Si 7.689 0.737 37.565", "Si 3.839 1.921 33.624", "Si 5.764 5.771 35.049", "Si 5.764 0.015 36.367", "Si 7.689 3.105 37.565", "Si 7.689 5.770 33.678", "Si 1.915 1.921 34.971", "Si 1.915 3.827 36.367", "Si 3.840 0.737 37.565", "Si 7.689 1.921 33.624", "Si 1.915 5.771 35.049", "Si 1.915 0.015 36.367", "Si 3.840 3.104 37.565", "Ni 1.915 0.035 38.733", "Si 3.840 7.684 39.985", "Si 1.915 1.921 40.026", "Ni 7.689 5.771 41.336", "Si 1.915 5.771 42.599", "Si 7.689 7.688 42.652", "Ni 5.764 3.857 43.964", "Ni 1.915 3.807 38.733", "Si 3.840 3.857 39.985", "Si 1.915 5.770 39.889", "Ni 7.689 1.921 41.373", "Si 1.915 1.921 42.646", "Si 7.689 3.854 42.652", "Ni 5.764 7.684 43.964", "Ni 5.764 0.035 38.733", "Si 7.689 7.684 39.985", "Si 5.764 1.921 40.026", "Ni 3.840 5.771 41.336", "Si 5.764 5.771 42.599", "Si 3.840 7.688 42.652", "Ni 1.915 3.857 43.964", "Ni 5.764 3.807 38.733", "Si 7.689 3.857 39.985", "Si 5.765 5.770 39.889", "Ni 3.840 1.921 41.373", "Si 5.764 1.921 42.646", "Si 3.840 3.854 42.652", "Ni 1.915 7.684 43.964", "Si 7.689 3.852 45.272", "Si 5.765 5.771 45.273", "Ni 3.840 1.921 46.573", "Si 5.765 1.921 47.893", "Si 3.840 3.845 47.899", "Ni 1.915 -0.001 49.179", "Si 3.840 7.697 50.515", "Si 1.915 1.921 50.517", "Ni 7.690 5.771 51.781", "Si 1.915 5.771 53.204", "Si 7.689 7.696 53.204", "Ni 5.765 3.846 54.531", "Si 7.689 7.689 45.272", "Si 5.764 1.921 45.265", "Ni 3.840 5.771 46.588", "Si 5.765 5.771 47.899", "Si 3.840 7.696 47.899", "Ni 1.915 3.843 49.179", "Si 3.840 3.844 50.515", "Si 1.915 5.771 50.514", "Ni 7.690 1.921 51.784", "Si 1.915 1.921 53.204", "Si 7.689 3.846 53.204", "Ni 5.765 7.695 54.531", "Si 3.840 3.852 45.272", "Si 1.915 5.771 45.273", "Ni 7.689 1.921 46.573", "Si 1.915 1.921 47.893", "Si 7.689 3.845 47.899", "Ni 5.765 -0.001 49.179", "Si 7.689 7.697 50.515", "Si 5.765 1.921 50.517", "Ni 3.840 5.771 51.781", "Si 5.765 5.771 53.204", "Si 3.840 7.696 53.204", "Ni 1.915 3.846 54.531", "Si 3.840 7.689 45.272", "Si 1.915 1.921 45.265", "Ni 7.689 5.771 46.588", "Si 1.915 5.771 47.899", "Si 7.689 7.696 47.899", "Ni 5.765 3.843 49.179", "Si 7.689 3.844 50.515", "Si 5.765 5.771 50.514", "Ni 3.840 1.921 51.784", "Si 5.765 1.921 53.204", "Si 3.840 3.846 53.204", "Ni 1.915 7.695 54.531"], "doped": ["Si 1.605 5.766 7.782", "Si 1.954 7.692 9.065", "Si 3.874 3.842 10.427", "Si 3.837 5.768 11.787", "Si 5.762 1.918 13.148", "Si 5.765 3.843 14.510", "Si 7.690 7.693 15.872", "Si 7.689 1.918 17.235", "Si 1.605 1.918 7.780", "Si 1.954 3.842 9.067", "Si 3.874 7.692 10.426", "Si 3.838 1.917 11.787", "Si 5.762 5.768 13.148", "Si 5.765 7.692 14.510", "Si 7.690 3.843 15.872", "Si 7.689 5.768 17.234", "Si 5.455 5.767 7.780", "Si 5.803 7.692 9.065", "Si 0.025 3.843 10.427", "Si 7.687 5.768 11.787", "Si 1.913 1.918 13.148", "Si 1.915 3.842 14.510", "Si 3.840 7.693 15.872", "Si 3.839 1.918 17.235", "Si 5.455 1.919 7.782", "Si 5.803 3.843 9.067", "Si 0.025 7.692 10.425", "Si 7.687 1.917 11.787", "Si 1.913 5.768 13.149", "Si 1.915 7.693 14.510", "Si 3.840 3.843 15.872", "Si 3.839 5.768 17.234", "H 0.132 5.765 7.582", "H 2.170 5.764 6.408", "H 2.172 1.920 6.407", "H 0.132 1.916 7.578", "H 3.982 5.768 7.576", "H 6.023 5.765 6.408", "H 3.982 1.919 7.580", "H 6.021 1.920 6.408", "Si 1.915 5.768 18.596", "Si 1.914 7.692 19.959", "Si 3.839 3.844 21.321", "Si 3.838 5.768 22.685", "Si 5.763 1.919 24.043", "Si 5.762 3.841 25.407", "Si 7.687 -0.001 26.770", "Si 7.685 1.919 28.140", "Si 1.911 5.770 29.483", "Si 1.910 7.684 30.855", "Si 3.834 3.858 32.218", "Si 1.915 1.918 18.597", "Si 1.914 3.844 19.959", "Si 3.839 7.692 21.321", "Si 3.838 1.918 22.681", "Si 5.763 5.768 24.048", "Si 5.762 7.696 25.407", "Si 7.687 3.840 26.770", "Si 7.686 5.769 28.124", "Si 1.911 1.920 29.504", "Si 1.910 3.856 30.855", "Si 3.835 7.684 32.218", "Si 5.764 5.768 18.596", "Si 5.764 7.692 19.959", "Si 7.689 3.844 21.321", "Si 7.688 5.768 22.685", "Si 1.913 1.919 24.043", "Si 1.912 3.841 25.408", "Si 3.837 -0.001 26.770", "Si 3.837 1.920 28.140", "Si 5.761 5.770 29.482", "Si 5.760 7.681 30.857", "Si 7.685 3.858 32.218", "Si 5.764 1.918 18.597", "Si 5.764 3.844 19.959", "Si 7.689 7.692 21.321", "Si 7.688 1.918 22.681", "Si 1.913 5.768 24.048", "Si 1.912 7.696 25.408", "Si 3.837 3.840 26.770", "Si 3.836 5.769 28.124", "Si 5.761 1.920 29.507", "Si 5.760 3.859 30.857", "Si 7.686 7.684 32.218", "Si 3.831 5.771 33.609", "Si 5.760 1.922 34.905", "Si 5.759 3.837 36.295", "Si 7.676 0.750 37.489", "Si 3.837 1.921 33.551", "Si 5.759 5.772 34.972", "Si 5.758 0.008 36.296", "Si 7.676 3.096 37.489", "Si 7.688 5.771 33.609", "Si 1.910 1.922 34.895", "Si 1.910 3.820 36.296", "Si 3.842 0.750 37.490", "Si 7.682 1.921 33.551", "Si 1.910 5.772 34.990", "Si 1.908 0.025 36.296", "Si 3.842 3.096 37.489", "Ni 1.909 0.133 38.642", "Si 3.885 7.764 39.934", "Si 1.910 1.924 40.007", "Ni 7.671 5.774 41.303", "Si 1.911 5.773 42.659", "Si 7.697 7.679 42.611", "Ni 5.760 3.875 43.925", "Ni 1.909 3.714 38.642", "Si 3.883 3.782 39.933", "Se 1.910 5.773 39.689", "Ni 7.674 1.924 41.360", "Si 1.910 1.924 42.621", "Si 7.697 3.868 42.612", "Ni 5.760 7.672 43.925", "Ni 5.759 0.049 38.654", "Si 7.636 7.764 39.934", "Si 5.760 1.924 39.979", "Ni 3.850 5.773 41.303", "Si 5.760 5.773 42.542", "Si 3.823 7.679 42.611", "Ni 1.910 3.834 43.966", "Ni 5.759 3.798 38.653", "Si 7.634 3.783 39.933", "Si 5.760 5.773 39.826", "Ni 3.845 1.924 41.359", "Si 5.760 1.924 42.625", "Si 3.823 3.868 42.612", "Ni 1.911 7.712 43.966", "Si 7.679 3.852 45.258", "Si 5.761 5.773 45.254", "Ni 3.850 1.923 46.563", "Si 5.762 1.922 47.895", "Si 3.841 3.846 47.888", "Ni 1.914 0.003 49.171", "Si 3.838 7.697 50.511", "Si 1.915 1.922 50.515", "Ni 7.691 5.771 51.780", "Si 1.915 5.771 53.204", "Si 7.689 7.696 53.204", "Ni 5.765 3.846 54.531", "Si 7.679 7.693 45.258", "Si 5.762 1.924 45.234", "Ni 3.836 5.772 46.572", "Si 5.762 5.772 47.889", "Si 3.841 7.699 47.888", "Ni 1.914 3.841 49.171", "Si 3.838 3.846 50.511", "Si 1.915 5.771 50.511", "Ni 7.689 1.921 51.782", "Si 1.915 1.921 53.204", "Si 7.689 3.846 53.204", "Ni 5.765 7.695 54.531", "Si 3.842 3.852 45.258", "Si 1.912 5.773 45.262", "Ni 7.674 1.922 46.563", "Si 1.912 1.922 47.878", "Si 7.685 3.846 47.888", "Ni 5.763 -0.006 49.178", "Si 7.690 7.697 50.511", "Si 5.764 1.922 50.512", "Ni 3.838 5.771 51.781", "Si 5.765 5.771 53.204", "Si 3.840 7.696 53.204", "Ni 1.915 3.846 54.531", "Si 3.841 7.693 45.258", "Si 1.912 1.923 45.268", "Ni 7.687 5.773 46.572", "Si 1.912 5.772 47.891", "Si 7.685 7.699 47.888", "Ni 5.763 3.850 49.177", "Si 7.690 3.846 50.511", "Si 5.764 5.771 50.514", "Ni 3.840 1.922 51.782", "Si 5.765 1.921 53.204", "Si 3.840 3.846 53.204", "Ni 1.915 7.695 54.531"]}, "notes_on_the_results": {"warnings": ["On some of the other sites r²SCAN's Fermi level reaches a band edge, which limits their shifts.", "A form of the main sites' sort that r²SCAN puts up to 0.3 eV lower was set aside, in which an atom beside Se bonds to one beside its copy in the next cell. Where such forms were tried in a wider cell of bulk-like Si, they didn't survive.", "In r²SCAN the segregation energy from Si changes by −0.21 eV at the lower density, so the main value isn't a lone dopant's."]}, "run_times": ["r²SCAN relaxation in our DFT code, 27 runs (176 to 352 atoms): 175 to 732 s each on 16 vCPUs (AMD EPYC, Intel Xeon).", "search of the dopant's sites with the learned potential PET-MAD (176 atoms): 663 s on 16 vCPUs (AMD EPYC).", "r²SCAN single point in our DFT code, 26 runs (2 to 352 atoms): 3 to 874 s each on 16 vCPUs (AMD EPYC, Intel Xeon).", "HSE06 single point in our DFT code, 6 runs (176 atoms): 386 to 759 s each on 60 vCPUs (AMD EPYC, Intel Xeon).", "HSE06 single point in our DFT code, 6 runs (176 atoms): 366 to 668 s each on 32 vCPUs (AMD EPYC, Intel Xeon).", "r²SCAN single point in our DFT code, 3 runs (352 atoms): 443 to 513 s each on 32 vCPUs (AMD EPYC, Intel Xeon).", "r²SCAN band edges of a bulk crystal in our DFT code, 2 runs (2 atoms): 5 s each on 16 vCPUs (AMD EPYC).", "HSE06 band edges of a bulk crystal in our DFT code (2 atoms): 7 s on 16 vCPUs (AMD EPYC)."]}